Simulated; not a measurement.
{"formula": "Pt4AgBi", "space_group": "F-43m", "property": "Bader charges", "method": {"name": "r²SCAN, with Bader's analysis of the density", "program": "our DFT code", "known_error": "In our tests on over 100 crystals, our DFT code's and VASP's mean charges of an element differed by 0.01 e in the median, and by about 0.3 e at most, in perchlorates, where our DFT code's match a calculation with all the electrons."}, "notes": ["A Bader charge is not an oxidation state: in a salt it's usually smaller, and in an alloy it also counts how the atoms share the space.", "Our own script averages the atoms' charges, and gives any maximum of the density on a bond between two like atoms of a non-metal or metalloid to those atoms.", "Electrons between the atoms, as in an electride, count as an atom's unless the density has a maximum there.", "The values leave out spin–orbit coupling."], "structure": {"cell": {"a": 7.58}, "sites": [["Pt", "16e", 0.6255, 0.6255, 0.6255], ["Ag", "4a", 0, 0, 0], ["Bi", "4c", 0.25, 0.25, 0.25]], "relaxed_in": "r²SCAN", "starting_structure": "a calculated one from the Alexandria database"}, "values": {"mean_charges_e": {"Pt": -0.35, "Ag": 0.31, "Bi": 1.07}, "mean_basin_volumes_Å3": {"Pt": 18.1, "Ag": 17.0, "Bi": 19.6}}, "ground_state": {"method": "r²SCAN", "program": "our DFT code", "energy_above_hull_meV_per_atom": 70, "magnetic_order": "none"}, "run_times": {"this_property": ["Our DFT code, r²SCAN single point with Bader charges (6 atoms, 9×9×9 k-mesh): 15 s on 4 vCPUs (Intel Xeon)."]}}